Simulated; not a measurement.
{"formula": "Tl4Ru2OCl10", "space_group": "I4/mmm", "property": "refractive index and optical absorption", "method": {"name": "r²SCAN+rVV10 by independent particles, moved to HSE06's gap, without excitons, local fields, phonons or spin–orbit coupling", "program": "dft", "known_error": "We have no test on magnets, and in our tests on 54 other crystals with direct gaps over 1.2 eV, it missed the refractive index measured below the gap by 3% on average."}, "notes": ["Spin–orbit coupling, which is left out, may change the gap and this spectrum.", "The onsets share the error of HSE06's gap. In our one test on a magnet of a 4d or 5d metal HSE06's gap was about 2 eV wider than the measured one, and in 44 magnetic insulators of 3d metals it missed by 0.7 eV on average.", "The remaining notes are on the crystal's structure and ground state.", "Without a U, the gap in r²SCAN+rVV10 of a compound with moments on an open d shell can be several times too narrow.", "The magnetic orders were compared without spin–orbit coupling, which is strong on Ru, and can change which is lowest.", "r²SCAN+rVV10 can choose the wrong magnetic order, or give one to a crystal that really has none."], "caution": "Some of these results are doubtful; see the notes after them.", "structure": {"cell": {"a": 7.131, "c": 16.919}, "sites": [["Tl", "4c", 0, 0.5, 0], ["Tl", "4d", 0, 0.5, 0.25], ["Ru", "4e", 0, 0, 0.1081], ["O", "2a", 0, 0, 0], ["Cl", "4e", 0, 0, 0.2451], ["Cl", "16m", 0.2351, 0.2351, 0.1156]], "relaxed_in": "r²SCAN+rVV10", "starting_structure": "a guess, made by putting other elements into another crystal's structure, and relaxing or resizing it with learned potentials"}, "values": {"refractive_index_at_long_wavelengths": 2.28, "electronic_permittivity": 5.19, "refractive_index_at_589_nm": 2.49, "refractive_index_at_589_nm_by_polarisation": {"across c": 2.21, "along c": 2.97}, "birefringence_at_long_wavelengths": 0.41, "birefringence_at_589_nm": 0.774, "abbe_number": null, "onset_of_direct_absorption_at_1_per_μm_eV": 1.85, "onset_above_band_gap_eV": 0.38, "onset_of_direct_absorption_at_10_per_μm_eV": 2.6, "direct_absorption_at_589_nm_per_μm": 0.65, "efficiency_of_an_ideal_solar_cell_0.5_μm_thick_by_direct_absorption_percent": 17.5}, "ground_state": {"method": "r²SCAN+rVV10", "program": "dft", "energy_above_hull_meV_per_atom": 0, "magnetic_order": "antiferromagnetic"}, "notes_on_the_results": {"notes": ["Every transition is moved up by 1.05 eV, which makes the least direct gap 1.47 eV, as in HSE06. That is also its band gap.", "The transition across r²SCAN+rVV10's least direct gap is forbidden or nearly so: its Kane energy 2|p|²/m is under 0.01 eV. No transition at that point up to 3.0 eV higher has a mean Kane energy of 1 eV.", "Direct absorption that is under 1 per μm, but can still matter in a thick piece, begins at the least direct gap of 1.47 eV.", "Some polarisation reaches 1 per μm at 1.74 eV, and at 1.92 eV all of them do, a spread of 0.18 eV. By axis, it is first reached at 1.92 eV across c and 1.74 eV along c.", "Up to 8 eV, the mean ε₂, smoothed by 0.1 eV, has peaks of 0.36 at 2.0 eV, 6.5 at 2.8 eV, 4.0 at 3.3 eV and 6.8 at 6.9 eV.", "Light of 589 nm lies above the direct gap, so the index there is the real part of a complex one, which we haven't tested and which can change fast with the wavelength. The mean index rises by 0.6130 from 656 to 486 nm, for an Abbe number of 2.4, which doesn't count, since the crystal absorbs at or near those wavelengths.", "Sunlight (AM1.5G) offers 29.9 mA/cm² above the band gap of 1.47 eV, of which a film 500 nm thick on a mirror, with no reflection at its front, absorbs 16.4. With only the radiative loss of a perfect absorber with that gap, a film's efficiency would be 17.5%. That is as uncertain as the absorption near the edge.", "The shift exceeds the gap that it corrects, so the strength of the absorption near the edge is uncertain. Where that absorption is strong, the index is uncertain too, even at long wavelengths. In a magnet one shift for all transitions is crude, and those within an ion's own shell, which colour many such crystals, are missing. With Tl, spin–orbit coupling could lower the edge by anything from almost nothing to about 1.2 eV, and no value from this spectrum is corrected for that. If p, d or f levels of Tl form a band edge, spin–orbit coupling mixes them, which can brighten a weak or forbidden transition, though not one that parity forbids, and can shrink the spread between polarisations.", "The order of its spins splits polarisations that the given structure makes alike, so the spread of the onsets is unsure, and the birefringence may owe something to that order.", "The remaining notes are on the crystal's structure and ground state.", "The ground state's band edges weren't searched for again with spin–orbit coupling, so its gap with that may be too wide."]}, "run_times": {"this_property": ["HSE06 single point with band energies (34 atoms, 8 k-points, bands at 3 k-points, spin-polarised): 67 s on 32 vCPUs (Intel Xeon).", "r²SCAN+rVV10 single point with independent-particle optics (34 atoms, 48 k-points, 336 bands, k·p interpolation between the k-points, spin-polarised): 3.2 min on 16 vCPUs (Intel Xeon).", "r²SCAN+rVV10 single point with independent-particle optics (34 atoms, 48 k-points, 1 k-point for the optics, 63 empty bands, spin-polarised): 3.4 min on 16 vCPUs (Intel Xeon).", "Together these used 2.4 vCPU-hours."]}}